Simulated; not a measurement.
{"step": "CHCHCCH(O)CH2CH2CC* → CCHCCH(O)CH2CH2CC* + H*", "face": "Ir(100)", "about": "Part of a network of reactions for the thermal atomic layer deposition of Ir on itself. The slab was cut from the crystal at rev-vdW-DF2's lattice (a = 3.859 Å), and is 7.7 Å thick, with its lowest 60% of atoms held. In rev-vdW-DF2 its surface energy is 22% above that of the lowest face that was tried, (111). In rev-vdW-DF2's tests of this slab with Cl, CO and an adatom, a finer k-mesh than the energies' moved an energy of adsorption by up to 0.009 eV (0.5%), a wider cell (where the site was the same) by 0.02 eV (0.9%), and more held layers by 0.06 eV (3.3%), where the percentages are of those energies' mean size. This face is as it was cut. A real clean Ir(100) takes on a denser, nearly hexagonal top layer, which many adsorbates undo, and which wasn't calculated.", "method": "Plane-wave PAW DFT in our DFT code. rev-vdW-DF2 made the structures and vibrations, from starts that learned potentials proposed, and r²SCAN+rVV10, optB88-vdW and RPBE are single points on those structures. optB88-vdW is close kin to rev-vdW-DF2, so their agreement shows little, and RPBE has no dispersion, so it binds large fragments too weakly. A star marks what is adsorbed. Each fragment is alone in its cell on a clean face, where a film that grows is crowded and rough. Energies are electronic, with no zero-point energy unless they say so. The slab is Ir80, with its lowest 48 atoms held, in a cell of 1.19 nm² by 25 Å, with a dipole correction. Its k-mesh is 2×2 shifted for structures and 3×3 shifted for energies, which are extrapolated from a Gaussian smearing of 0.2 eV. Each energy had a search for lower electronic states. rev-vdW-DF2's also tested for a magnet, and the other methods have spin only where it found one. Wavenumbers are with the slab held still, so by the reduced mass the stretch of a bond to one of its atoms is too low, by up to about half where that atom is much the lighter. Reactants and products are each at their lowest found, and apart, from runs that aren't among those timed here. Atoms count as bonded within 1.22 times the sum of their covalent radii plus 0.1 Å, and hollows of different stacking aren't told apart.", "search": "The learned potential PET-MAD began 18 scans and 40 guesses with the bonds half made, and refined the lowest, which it also tried at 24 other places. Another learned potential climbed from 32 copies of the lowest tops. DFT tried 2 of the lowest paths, and a lower one may exist. Moves between sites and conformers are taken to be faster than the step. One calculator jumped between all these structures, which is the likely cause of any warning on its trajectory's energy.", "known_errors": ["Against 15 barriers of small molecules on Ru, Rh, Ir and NiAl, derived from measurements (three are those of functionals that match molecular beams, one of them RPBE), the mean absolute error was 0.41 eV (46% of the mean size) in rev-vdW-DF2, 0.50 (55%) in r²SCAN+rVV10, 0.35 (39%) in optB88-vdW and 0.16 (18%) in RPBE. On average rev-vdW-DF2 put the 7 from the gas 0.56 eV (77%) too low, the 5 splittings on the surface 0.29 eV (31%) too low and the 3 recombinations 0.28 eV (22%) too high. In rev-vdW-DF2, 29 differences between them of over 0.2 eV (0.87 on average) were 58% off, and 86% had the right sign. So rev-vdW-DF2 missed our pass mark (0.2 eV and 25%, with differences under 50% off and 85% right in sign). RPBE met it. Trends between faces are barely tested. No measured case had a halogen, a precursor or a large ligand, or was on Mo or a silicide.", "A random 162 steps were searched again on PET-MAD alone, about three times as hard and from another seed. In rev-vdW-DF2 its top was over 0.1 eV lower (about 14% of a typical barrier) in 24, and that much higher in 11. Only 10 of the lower ones were converged saddles that lead to the products, and those were at most 0.5 eV lower.", "As a test of the program alone, VASP made r²SCAN+rVV10 single points on the same structures for 1099 steps of smaller fragments without spin. Its barriers differed from our DFT code's by a mean 0.004 eV (0.6% of their mean size), and by at most 0.03."], "outcome": "The top is a saddle that was converged on DFT's forces, with a negative curvature along its mode. DFT relaxations from its two sides gave the structures before and after it. Those could stop at 0.05 eV/Å, so either may be a shelf and no true minimum.", "top_above_the_reactants_eV": {"rev-vdW-DF2": 1.04, "r²SCAN+rVV10": 0.99, "optB88-vdW": 1.1, "RPBE": 1.03, "range": "0.11 eV, 11% of their mean size (0.11 eV without RPBE)"}, "reaction_energy_eV": {"rev-vdW-DF2": 0.32, "r²SCAN+rVV10": 0.21, "optB88-vdW": 0.38, "RPBE": 0.32, "range": "0.17 eV, 55% of their mean size (0.17 eV without RPBE)", "signs": "agree"}, "rates": {"about": "By transition-state theory, at kT/h over the highest in free energy of the top and the two sides, with no tunnelling, diffusion or count of equivalent paths. Where two fragments meet, a constant is per site, and is to be multiplied by both coverages. The adsorbate's atoms vibrate harmonically on a rigid slab, with imaginary modes and those under 50 cm⁻¹ raised to that, which understates the entropy of what is loosely bound.", "°C": [200, 300, 400], "forward": {"rev-vdW-DF2_zero_point_change_to_the_top_eV": -0.14, "rev-vdW-DF2_prefactor_over_the_top_at_300_°C_per_s": "1.2e+13", "log10_rate_constant_per_s": {"rev-vdW-DF2": [3.4, 5.1, 6.4], "r²SCAN+rVV10": [3.9, 5.6, 6.8], "optB88-vdW": [2.8, 4.6, 5.9], "RPBE": [3.5, 5.2, 6.5], "range": [1.1, 1.0, 0.9], "range_without_RPBE": [1.1, 1.0, 0.9]}}, "backward": {"rev-vdW-DF2_zero_point_change_to_the_top_eV": 0.0, "rev-vdW-DF2_prefactor_over_the_top_at_300_°C_per_s": "8.2e+12", "log10_rate_constant_per_s": {"rev-vdW-DF2": [5.3, 6.6, 7.6], "r²SCAN+rVV10": [4.6, 6.1, 7.1], "optB88-vdW": [5.3, 6.7, 7.6], "RPBE": [5.3, 6.7, 7.6], "range": [0.7, 0.6, 0.5], "range_without_RPBE": [0.7, 0.6, 0.5]}}}, "in_rev-vdW-DF2": {"apart": {"CHCHCCH(O)CH2CH2CC*": "C to 3 Ir; C to 2 Ir (×3); O to 2 Ir; C to 1 Ir", "CCHCCH(O)CH2CH2CC*": "C to 3 Ir; C to 2 Ir (×3); O to 2 Ir; C to 1 Ir", "H*": "H to 2 Ir"}, "along_the_path": {"before": {"eV_against_the_top_on_the_structures_mesh": -0.92, "parting_C15–H16_Å": 1.1, "bonded": "C to 3 Ir; C to 2 Ir (×3); O to 2 Ir; C to 1 Ir"}, "top": {"eV_against_the_top_on_the_structures_mesh": 0.0, "parting_C15–H16_Å": 1.49, "bonded": "C to 3 Ir; C to 2 Ir (×3); O to 2 Ir; C to 1 Ir; H to 1 Ir"}, "after": {"eV_against_the_top_on_the_structures_mesh": -0.7, "parting_C15–H16_Å": 2.83, "bonded": "C to 3 Ir; C to 2 Ir (×3); O to 2 Ir; C to 1 Ir; H to 2 Ir"}}, "at_the_top": {"bonds_to_the_slab_Å": {"C1–Ir(s)": [2.03, 2.03, 2.43], "C2–Ir(s)": [2.09, 2.1], "O11–Ir(s)": [2.07, 2.12], "C12–Ir(s)": [2.03, 2.23], "C13–Ir(s)": [2.25], "C15–Ir(s)": [1.97, 2.0], "H16–Ir(s)": [1.68]}, "own_bonds_Å": {"C1–C2": 1.42, "C2–C3": 1.5, "C3–C6": 1.55, "C6–C9": 1.54, "C9–O11": 1.44, "C9–C12": 1.51, "C12–C13": 1.43, "C13–C15": 1.45}, "bader_charge_e": -1.27, "bader_charges_e": {"C1": -0.32, "C2": -0.23, "C3": 0.07, "C6": 0.05, "C9": 0.48, "O11": -0.93, "C12": -0.22, "C13": -0.07, "C15": -0.29}, "work_function_eV": {"clean": 5.81, "with_it": 4.64}, "d_band_centre_of_the_bonded_atoms_when_clean_eV": -2.02, "largest_move_of_a_slab_atom_Å": 0.26, "wavenumbers_cm-1": "813i 151 182 200 241 252 327 354 362 366 395 419 426 472 501 523 556 573 610 663 712 773 811 839 873 938 971 1024 1080 1135 1157 1178 1205 1260 1276 1298 1310 1335 1361 1404 1413 1842 2876 2923 2942 2963 2986 3013", "structure_Å": "C1 0.00 0.00 1.21; C2 0.10 1.36 1.61; C3 -0.02 2.18 2.86; H4 0.44 3.16 2.63; H5 0.58 1.71 3.65; C6 -1.45 2.41 3.42; H7 -1.37 3.18 4.20; H8 -1.80 1.49 3.90; C9 -2.58 2.82 2.45; H10 -3.51 2.87 3.06; O11 -2.76 1.71 1.55; C12 -2.46 4.10 1.65; C13 -3.15 5.28 2.04; H14 -3.84 5.32 2.90; C15 -2.81 6.50 1.33; H16 -3.84 7.47 1.81; Ir(s) 1.38 -0.99 0.09; Ir(s) -1.34 -1.02 0.08; Ir(s) -1.26 1.73 0.05; Ir(s) 1.44 1.77 0.05; Ir(s) -4.18 1.74 0.05; Ir(s) -4.09 4.46 0.17; Ir(s) -1.27 4.40 0.04; Ir(s) -4.22 7.34 0.17; Ir(s) -1.39 7.15 0.13"}}, "run_times": ["a search for a fragment's poses with the learned potential PET-MAD (96 atoms): 651 s on 16 vCPUs (Intel Xeon).", "a search for a step's saddles with the learned potential PET-MAD (96 atoms): 1,348 s on 16 vCPUs (Intel Xeon).", "rev-vdW-DF2 search for a saddle and its ends in our DFT code, with the learned potential PET-MAD choosing the steps (96 atoms): 1,637 s on 16 vCPUs (Intel Xeon).", "rev-vdW-DF2 relaxation of a slab in our DFT code (80 atoms): 58 s on 16 vCPUs (Intel Xeon).", "rev-vdW-DF2 single point on a slab in our DFT code, with a search for lower electronic states, 3 runs (80 to 96 atoms): 29 to 641 s each on 16 vCPUs (AMD EPYC, Intel Xeon).", "r²SCAN+rVV10 single point on a slab in our DFT code, with a search for lower electronic states, 2 runs (80 to 96 atoms): 193 to 507 s each on 16 vCPUs (AMD EPYC, Intel Xeon).", "optB88-vdW single point on a slab in our DFT code, with a search for lower electronic states, 2 runs (80 to 96 atoms): 49 to 124 s each on 16 vCPUs (AMD EPYC, Intel Xeon).", "RPBE single point on a slab in our DFT code, with a search for lower electronic states, 2 runs (80 to 96 atoms): 56 to 120 s each on 16 vCPUs (AMD EPYC, Intel Xeon).", "searches for saddles and their ends with a learned potential, and not DFT (96 atoms): 23 s on one shared H100.", "rev-vdW-DF2 force constants of an adsorbate by finite differences in our DFT code, 3 runs (96 atoms): 948 to 1,088 s each on 16 vCPUs (AMD EPYC, Intel Xeon)."]}